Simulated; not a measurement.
{"formula": "TeF4", "space_group": "P2_12_12_1", "property": "effective masses", "method": {"name": "r²SCAN+rVV10 without spin–orbit coupling or phonons, as the bare bands' conductivity masses, averaged over each edge's carriers at 300 K", "program": "The DFT code and BoltzTraP2 26.3.1", "known_error": "In our tests against HSE06 with spin–orbit coupling, r²SCAN's mean masses were 8% off for the electrons of 12 semiconductors and 13% off for the holes of nine, which were mostly too light."}, "notes": ["A carrier's mass is the harmonic mean over directions.", "The distance to the next band is the least at one k-point, among the states within 0.1 eV of the edge.", "Spin–orbit coupling on its heavy atoms can change the masses markedly.", "Coordinates of k are in the reciprocal axes of the conventional cell.", "The remaining notes are on the crystal's structure and ground state.", "The gap of a halide in r²SCAN+rVV10 is typically 25 to 35% too narrow, by our tests.", "With spin–orbit coupling a gap in r²SCAN+rVV10 is usually too narrow, so it needn't be nearer the real one than the gap without."], "caution": "The crystal's structure or ground state is in some doubt; see the notes after the results.", "structure": {"cell": {"a": 4.894, "b": 6.445, "c": 8.972}, "sites": [["Te", "4a", 0.1484, -0.0064, 0.3707], ["F", "4a", 0.1215, 0.678, 0.252], ["F", "4a", 0.0098, 0.1161, 0.9389], ["F", "4a", 0.1642, 0.974, 0.6911], ["F", "4a", 0.2112, 0.7451, 0.9259]], "relaxed_in": "r²SCAN+rVV10", "starting_structure": "a measured one from the Crystallography Open Database"}, "values": {"electron_mass_mₑ": 1.6, "electron_masses_by_direction_mₑ": {"along c": 0.77, "along b": 2.9, "along a": 5.3}, "electron_density_of_states_mass_mₑ": 4.5, "effective_density_of_conduction_states_at_300_K_per_cm3": 2.4e+20, "conduction_bottom_at": "near k = (0.47, 0, 0)", "distance_to_the_next_conduction_band_eV": 0.0, "hole_mass_mₑ": 2.1, "hole_masses_by_direction_mₑ": {"along b": 1.2, "along a": 3.4, "along c": 3.5}, "hole_density_of_states_mass_mₑ": 3.4, "effective_density_of_valence_states_at_300_K_per_cm3": 1.6e+20, "valence_top_at": "near k = (0.47, 0, 0)", "distance_to_the_next_valence_band_eV": 0.0}, "ground_state": {"method": "r²SCAN+rVV10", "program": "dft", "energy_above_hull_meV_per_atom": 0, "magnetic_order": "none"}, "notes_on_the_results": {"notes": ["Two bands meet at the conduction bottom.", "The remaining notes are on the crystal's structure and ground state.", "Its volume ends 12% smaller and its cell's a ends 9% shorter than in the measured structure from which it began. The calculation leaves out thermal and zero-point expansion."]}, "run_times": {"this_property": ["r²SCAN+rVV10 single point with band energies, 6 runs (20 atoms, 36 k-points): from 10 s (bands at 45 k-points) to 93 s (bands at 266 k-points) on 16 vCPUs, summing to 5.3 min.", "r²SCAN+rVV10 single point with band energies (20 atoms, 36 k-points, bands at 2 k-points): 20 s on 4 vCPUs (AMD EPYC).", "BoltzTraP2, band interpolation and Boltzmann transport (20 atoms, 6 bands, 583 irreducible k-points): 24 s on 4 vCPUs (AMD EPYC).", "Together these used 88 vCPU-minutes."]}}